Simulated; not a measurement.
{"formula": "RbBiF6", "space_group": "R-3", "property": "spin–orbit splittings at the band edges", "method": {"name": "r²SCAN with spin–orbit coupling", "program": "dft", "known_error": "In our tests on 11 semiconductors with no atom heavier than tellurium, r²SCAN's split-off energies were typically 5% under the measured ones (in Carrier and Wei, arXiv:cond-mat/0403409), while its gaps are usually too narrow, and its spin splittings have had only one test against measurement (Sakano et al., arXiv:1205.3005)."}, "notes": ["The bands, and so the gap, were made self-consistent with spin–orbit coupling, with no atom moved.", "The crystal has an inversion, which with time reversal keeps every level twofold, so no band's spins are split.", "Coordinates of k are in the reciprocal axes of the conventional cell.", "The remaining notes are on the crystal's structure and ground state.", "The gap of a halide in r²SCAN is typically 25 to 35% too narrow, by our tests."], "structure": {"cell": {"a": 7.713, "c": 7.796}, "sites": [["Rb", "3a", 0, 0, 0], ["Bi", "3b", 0, 0, 0.5], ["F", "18f", 0.0551, 0.2301, 0.6543]], "relaxed_in": "r²SCAN", "starting_structure": "a calculated one from the Materials Project"}, "values": {"r²SCAN_gap_without_the_coupling_eV": 3.88, "r²SCAN_gap_with_the_coupling_eV": 3.91, "valence_top_at": "zone-boundary point k = (0, 1, 0.5)", "conduction_bottom_at": "Γ", "valence_spin_splitting_meV": 0, "valence_spin_splitting_coefficient_α_eV_Å": 0, "conduction_spin_splitting_meV": 0, "conduction_spin_splitting_coefficient_α_eV_Å": 0}, "ground_state": {"method": "r²SCAN", "program": "dft", "energy_above_hull_meV_per_atom": 0, "magnetic_order": "none"}, "notes_on_the_results": {"notes": ["Without the coupling, neither edge is a threefold level that lies clear of the other bands, so no split-off energy is given."]}, "run_times": {"this_property": ["r²SCAN+SOC single point with band energies (8 atoms, 81 k-points, with a search for the band edges over many further k-points): 9 s on 16 vCPUs (AMD EPYC)."]}}